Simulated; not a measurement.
{"formula": "YMgPt2", "space_group": "P4/mmm", "property": "Bader charges", "method": {"name": "r²SCAN, with Bader's analysis of the density", "program": "our DFT code", "known_error": "In our tests on over 100 crystals, our DFT code's and VASP's mean charges of an element differed by 0.01 e in the median, and by about 0.3 e at most, in perchlorates, where our DFT code's match a calculation with all the electrons."}, "notes": ["A Bader charge is not an oxidation state: in a salt it's usually smaller, and in an alloy it also counts how the atoms share the space.", "Our own script averages the atoms' charges, and gives any maximum of the density on a bond between two like atoms of a non-metal or metalloid to those atoms.", "Electrons between the atoms, as in an electride, count as an atom's unless the density has a maximum there.", "The values leave out spin–orbit coupling."], "structure": {"cell": {"a": 3.397, "c": 6.409}, "sites": [["Y", "1a", 0, 0, 0], ["Mg", "1b", 0, 0, 0.5], ["Pt", "2h", 0.5, 0.5, 0.2742]], "relaxed_in": "r²SCAN", "starting_structure": "a calculated one from the Alexandria database"}, "values": {"mean_charges_e": {"Y": 1.75, "Mg": 1.61, "Pt": -1.68}, "mean_basin_volumes_Å3": {"Y": 13.8, "Mg": 5.5, "Pt": 27.3}}, "ground_state": {"method": "r²SCAN", "program": "our DFT code", "energy_above_hull_meV_per_atom": 62, "magnetic_order": "none"}, "run_times": {"this_property": ["Our DFT code, r²SCAN single point with Bader charges (4 atoms, 2,744 k-points): 15 s on 4 vCPUs (AMD EPYC)."]}}